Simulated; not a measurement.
{"formula": "Ca3Fe3N5", "space_group": "P-1", "property": "core-level shift in X-ray photoemission", "of": {"line": "Ca 2p", "reference": "calcium, in space group 225"}, "method": {"name": "r²SCAN without spin–orbit coupling, with a core electron taken out of one atom in a supercell of 88 atoms, and the valence electrons relaxed (ΔSCF). Our own script subtracts the reference crystal's result", "program": "VASP 6.6.1, with our DFT code and pydefect 0.10.1 for a charged supercell's images", "known_error": "Our only tests on magnets were ten lines of Fe, Co, Ni, NiO, Co₃Sn₂S₂, CuBi₂O₄ and VN (to which r²SCAN gives moments), of which divalent Cu's lay 1.5 eV below the measured one, and the others from 0.7 below to 0.4 above, while in ionic oxides without moments most lines were about 1 eV too high."}, "notes": ["The hole leaves the supercell charged. The screening part includes a correction of +0.19 eV for its periodic images, with the electrons' permittivity of 8.9 to 10.8 that our DFT code gives in PBEsol+U.", "Counted from the valence band's top, as the known error's measurements of such crystals are too, a shift tells as much of that top as of the atom's charge. Counted from the Fermi level, as most spectra are, the line would lie higher by up to that top's real distance from the conduction band. The top is r²SCAN's, whose error differs between kinds of state, so a small shift between two crystals with unlike tops may be the functional's.", "The sites of Ca are numbered as the structure lists them, and a value without a site is the mean over its atoms.", "A positive shift is a higher binding energy than the reference's. The initial-state part is from the level's depth in the ground state, and the screening part is positive where the hole is screened less well than in the reference. Satellites, vibrations and surfaces are left out.", "The level's depth is from the crystal's own cell, and the screening part from two runs of the supercell with the same settings, with the hole and without. There the hole's atom is a species of its own, and the others may have softer PAW files.", "The reference was calculated at its measured structure.", "The remaining notes are on the crystal's structure and ground state.", "r²SCAN can choose the wrong magnetic order, or give one to a crystal that really has none."], "caution": "The crystal's structure or ground state is in some doubt; see the notes after the results.", "structure": {"cell": {"a": 5.647, "b": 6.917, "c": 8.356, "alpha": 107.87, "beta": 106.69, "gamma": 94.9}, "sites": [["Ca", "2i", 0.1556, 0.1637, 0.1985], ["Ca", "2i", 0.1719, 0.372, 0.8873], ["Ca", "2i", 0.3051, 0.9173, 0.6029], ["Fe", "2i", 0.1972, 0.4478, 0.5696], ["Fe", "2i", 0.3874, 0.6289, 0.291], ["Fe", "2i", 0.4073, 0.825, 0.975], ["N", "2i", 0.1099, 0.5681, 0.3793], ["N", "2i", 0.245, 0.7331, 0.1099], ["N", "2i", 0.2525, 0.027, 0.8899], ["N", "2i", 0.327, 0.1994, 0.5066], ["N", "2i", 0.4747, 0.6038, 0.7936]], "relaxed_in": "r²SCAN", "starting_structure": "a calculated one from the Materials Project"}, "values": {"binding_energy_from_the_valence_band_top_eV": 345.19, "binding_energy_shift_eV": -1.01, "initial_state_part_eV": -2.3, "screening_part_eV": 1.29, "binding_energy_from_the_valence_band_top_by_site_eV": {"Ca1": 345.25, "Ca2": 345.11, "Ca3": 345.21}, "binding_energy_shift_by_site_eV": {"Ca1": -0.95, "Ca2": -1.09, "Ca3": -0.99}, "initial_state_part_by_site_eV": {"Ca1": -2.25, "Ca2": -2.38, "Ca3": -2.26}, "screening_part_by_site_eV": {"Ca1": 1.3, "Ca2": 1.29, "Ca3": 1.27}, "counted_from": "the valence band's top", "reference_counted_from": "the Fermi level"}, "ground_state": {"method": "r²SCAN", "program": "our DFT code", "energy_above_hull_meV_per_atom": 0, "magnetic_order": "antiferromagnetic"}, "notes_on_the_results": {"notes": ["The spins were started in the crystal's antiferromagnetic order. The reference, calcium, is calculated with no moments allowed, so any shift includes what the moments themselves do.", "The remaining notes are on the crystal's structure and ground state.", "Without a U, the gap in r²SCAN of a compound with moments on an open d shell can be several times too narrow."]}, "run_times": {"this_property": ["Our DFT code, PBEsol+U DFPT permittivity and Born charges with their ground state (44 atoms, 64 k-points, further k-points of its own for the field's response, spin-polarised): 5.5 min on 16 vCPUs (Intel Xeon).", "pydefect, image-charge correction: 2 s on 4 vCPUs (AMD EPYC).", "Its runs, timed or not, include those on its reference."]}}